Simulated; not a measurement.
{"formula": "LaNi2GaSn", "space_group": "P4/nmm", "property": "Bader charges", "method": {"name": "r²SCAN, with Bader's analysis of the density", "program": "our DFT code", "known_error": "In our tests on over 100 crystals, our DFT code's and VASP's mean charges of an element differed by 0.01 e in the median, and by about 0.3 e at most, in perchlorates, where our DFT code's match a calculation with all the electrons."}, "notes": ["Sites are numbered by element in the order of the structure's list, and are given only where an element's atoms differ by 0.05 e or more.", "A Bader charge is not an oxidation state: in a salt it's usually smaller, and in an alloy it also counts how the atoms share the space.", "Our own script averages the atoms' charges, and gives any maximum of the density on a bond between two like atoms of a non-metal or metalloid to those atoms.", "Electrons between the atoms, as in an electride, count as an atom's unless the density has a maximum there.", "The values leave out spin–orbit coupling."], "values": {"mean_charges_e": {"La": 1.53, "Ni": -0.59, "Ga": -0.11, "Sn": -0.25}, "charges_of_unlike_sites_e": {"Ni1": -0.49, "Ni2": -0.69}, "mean_basin_volumes_Å3": {"La": 21.8, "Ni": 16.5, "Ga": 17.2, "Sn": 22.7}}, "structure": {"origin_choice": 2, "cell": {"a": 4.377, "c": 9.883}, "sites": [["La", "2c", 0.25, 0.25, 0.2537], ["Ni", "2a", 0.75, 0.25, 0], ["Ni", "2c", 0.25, 0.25, 0.6101], ["Ga", "2b", 0.75, 0.25, 0.5], ["Sn", "2c", 0.25, 0.25, 0.8686]], "relaxed_in": "r²SCAN", "starting_structure": "a calculated one from the Open Quantum Materials Database"}, "ground_state": {"method": "r²SCAN", "program": "our DFT code", "energy_above_hull_meV_per_atom": 25, "magnetic_order": "none"}, "run_times": {"this_property": ["Our DFT code, r²SCAN single point with Bader charges (10 atoms, 486 k-points): 50 s on 4 vCPUs (Intel Xeon)."]}}